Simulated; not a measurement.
{"formula": "Mg4PdAu3", "space_group": "R-3m", "property": "Bader charges", "method": {"name": "r²SCAN, with Bader's analysis of the density", "program": "our DFT code", "known_error": "In our tests on over 100 crystals, our DFT code's and VASP's mean charges of an element differed by 0.01 e in the median, and by about 0.3 e at most, in perchlorates, where our DFT code's match a calculation with all the electrons."}, "notes": ["Sites are numbered by element in the order of the structure's list, and are given only where an element's atoms differ by 0.05 e or more.", "A Bader charge is not an oxidation state: in a salt it's usually smaller, and in an alloy it also counts how the atoms share the space.", "Our own script averages the atoms' charges, and gives any maximum of the density on a bond between two like atoms of a non-metal or metalloid to those atoms.", "Electrons between the atoms, as in an electride, count as an atom's unless the density has a maximum there.", "The values leave out spin–orbit coupling."], "structure": {"cell": {"a": 4.578, "c": 22.526}, "sites": [["Mg", "6c", 0, 0, 0.1241], ["Mg", "6c", 0, 0, 0.3745], ["Pd", "3a", 0, 0, 0], ["Au", "3b", 0, 0, 0.5], ["Au", "6c", 0, 0, 0.2526]], "relaxed_in": "r²SCAN", "starting_structure": "a calculated one from the Alexandria database"}, "values": {"mean_charges_e": {"Mg": 1.61, "Pd": -1.37, "Au": -1.69}, "charges_of_unlike_sites_e": {"Au1": -1.62, "Au2": -1.73}, "mean_basin_volumes_Å3": {"Mg": 5.6, "Pd": 25.6, "Au": 29.4}}, "ground_state": {"method": "r²SCAN", "program": "our DFT code", "energy_above_hull_meV_per_atom": 0, "magnetic_order": "none"}, "run_times": {"this_property": ["Our DFT code, r²SCAN single point with Bader charges (8 atoms, 864 k-points): 20 s on 4 vCPUs (AMD EPYC)."]}}